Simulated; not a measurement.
{"formula": "MoAlSi", "space_group": "P3_212", "property": "orbital make-up of the electronic states", "method": {"name": "r²SCAN, with Löwdin's projections of the states", "program": "our DFT code", "known_error": "In our tests on 61 crystals, our DFT code and VASP agreed within 0.05 eV on a centre and 1 point on a share nine times in ten, but another choice of orbitals often changes a share by 10 to 60% of itself, and typically moves a centre by 0.1 eV, or by 0.3 for an early metal's d and 0.7 for a metal's p."}, "notes": ["Our DFT code projects the states on free atoms' orbitals, made orthogonal by Löwdin's method, and our own script averages over energy, so counts and shares are approximate.", "A shell's centre is the mean energy of the middle 80% of its filled states, over all its element's atoms, and its marks are the means around their 10% and 90% points. Its count includes its share of the bonds, so a formally empty shell has one too.", "Energies are from the Fermi level, and states are counted down to −17 eV. A shell may have gaps between its marks, so its centre is a mean and needn't be a level. Weight in a distant band can pull a mark far out, and the centre too.", "Densities of states are of both spins, and are converged to about 5%, except beside narrow peaks and in dips. Those at the Fermi level are averaged over about 0.1 eV, so beside a steep edge they take in its tail.", "The rest of the states lies in shells that aren't named, such as most elements' outer s, or in no orbital, as between the atoms. Most metals' empty p shells aren't projected on, so their neighbours' counts and shares take in part of that weight."], "values": {"filled_shells": {"Mo 4d": {"electrons_per_atom": 5.6, "centre_eV": -2.44, "lower_mark_eV": -5.9, "upper_mark_eV": -0.7}, "Al 3p": {"electrons_per_atom": 2.0, "centre_eV": -4.23, "lower_mark_eV": -9.8, "upper_mark_eV": -1.2}, "Si 3p": {"electrons_per_atom": 2.7, "centre_eV": -3.91, "lower_mark_eV": -7.6, "upper_mark_eV": -1.4}}, "states_at_the_fermi_level_per_eV_per_atom": 0.54, "mean_states_per_eV_per_atom_in_ranges_from_the_fermi_level": {"−1.5 to 0 eV": 0.53, "−0.3 to 0 eV": 0.33, "0 to 0.3 eV": 0.6, "0 to 1.5 eV": 0.22}, "shares_at_the_fermi_level_percent": {"Mo 4d": 78, "Al 3p": 9, "Si 3p": 7, "the rest": 7}, "states_at_the_fermi_level_per_eV_per_atom_of_its_element": {"Mo 4d": 1.27, "Al 3p": 0.15, "Si 3p": 0.11}}, "structure": {"cell": {"a": 4.729, "c": 6.582}, "sites": [["Mo", "3a", 0.161, 0.839, "2/3"], ["Al", "3a", 0.5002, 0.4998, "2/3"], ["Si", "3a", 0.8282, 0.1718, "2/3"]], "relaxed_in": "r²SCAN", "starting_structure": "a calculated one from the Materials Project"}, "ground_state": {"method": "r²SCAN", "program": "our DFT code", "energy_above_hull_meV_per_atom": 17, "magnetic_order": "none"}, "notes_on_the_results": {"notes": ["Within 1.5 eV of the Fermi level the density of states, per eV and atom and averaged over about 0.1 eV, is highest (1.03) at −1.45 eV. It stays above half of that from −2.88 to −0.93 eV, which reaches beyond those 1.5 eV. Unaveraged, it is under 0.002, as in a gap or a very light band, from about +1.11 to +1.46 eV."]}, "run_times": {"this_property": ["Our DFT code, r²SCAN single point with density of states (9 atoms, 486 k-points, 2,560-point k-mesh for the density of states): 18 s on 16 vCPUs (AMD EPYC)."]}}